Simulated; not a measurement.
{"title": "GeH₄ leaving (*Si)GeH₃, with a neighbour's H, on Si₀.₅Ge₀.₅(100)-(2×1), with one H on each dimer atom (after 2 H₂), at site 3", "sort": "elimination of a saturated product", "process": "chemical etching, by neutral molecules or atoms in a vacuum, with no ions, light or solvent", "equation": "(*Si)GeH₃ + *Si–H → *Si + *Si + GeH₄(g)", "notation": "A star marks an atom that is bound to the rest of the solid, a dot a dangling bond, and (g) one molecule or atom in the gas.", "surface": "Si₀.₅Ge₀.₅(100)-(2×1), with one H on each dimer atom. The surface had already been through (*Si)₂(*SiH)GeH + H₂(g) → (*Si)₂GeH₂ + *SiH₂. Then came (*Si)₂GeH₂ + H₂(g) → (*Si)GeH₃ + *SiH. Each earlier step gave the lowest such product that a search found, whatever its barrier.", "series": [{"series": "A surface atom takes a neighbour's end group (the atom's end groups: H₃; the atom's bonds to the solid: 1; the earlier steps: 2 × H₂; the group that moves: H)", "what_changes": "the surface and its site", "here": "Si₀.₅Ge₀.₅(100)-(2×1), with one H on each dimer atom; site 3; (*Si)GeH₃"}], "method": {"slab": "The slab was cut from the bulk crystal, with 7 atomic layers and an H-capped back. The lowest 2 layers and their H are held. For this record DFT relaxed all but the 32 held atoms of the slab's 84 (Ge₂₈Si₂₈H₂₈), in a periodic cell of 11.07 by 11.07 Å at 90° (1.22 nm²) that is 25 Å high. The cell's sides and the held atoms' places were set beforehand, with our DFT code, another plane-wave PAW code.", "dft": "Plane-wave PAW DFT in VASP 6.6.1, with a cutoff of 500 eV, a 2×2 mesh of k-points shifted from Γ by 0.5 and 0.5 of a step, Gaussian smearing of 0.01 eV and a dipole correction. Each gas is one molecule in a box, at the same cutoff. The PAW datasets are VASP's Ge_GW, Ge_d, H_GW and Si, whose projectors are applied in real space on slabs. Of an element's two, the one with the d shell as valence is for its atoms in the bonds that the search named, those that leave, those bound to N, O or F before the step, and a gas's. Structures were converged on r²SCAN+rVV10's own forces, to 0.03 eV/Å unless a doubt says otherwise, by our optimiser, in which a learned potential only chooses the next point. Each energy is then a single point from a fresh start, with its total moment held at a whole number. Where a closed shell on a slab had orbitals that polarise easily, or a narrow gap, a start with opposed moments was tried too, and a triplet if that won, if the gap was narrow or, in r²SCAN+rVV10, if one atom had filled and empty levels close together. A molecule with a small gap was tried at other total moments. Other methods began from r²SCAN+rVV10's moments, and on a slab kept an open shell's total. The lowest state is given, and that search can miss a lower one. The values in HSE06-D3(BJ), rev-vdW-DF2 and RPBE are such single points on r²SCAN+rVV10's structures, and not those methods' own minima or saddles. RPBE has no dispersion term, so can put a state that dispersion binds, as it does a large adsorbed molecule, far too high. Short launches in RPBE start each run, seed its spins, and print the charges of r²SCAN+rVV10's orbitals, which they then hold still. Their energies and forces, of which VASP can warn, aren't used. HSE06's exact exchange is on VASP's coarser grid (PRECFOCK = Fast), which by an estimate puts about 1% of such cases off by 0.02 to 0.05 eV, or over 10% of a small value.", "search": "Paths were searched with the potential PET-MAD (PET-MAD-S 1.6, learned from r²SCAN without spin), with D3(BJ) added. From 3 choices of reacting atoms it relaxed 99 poses with the bonds half made, tried to climb from 5 of them to saddles, and drove the bonds from 10 other starts, and found 14 paths, repeats included. 2 of the lowest paths were then tried in DFT. The record gives the lowest, preferring those without side reactions. Each saddle has a negative curvature in DFT, and was followed down on both sides. A lower path, or another reaction altogether, may exist. Beside those counts, a second search from 23 new starts, with another learned potential, offered DFT no further path. The lowest product was also sought by a second search, from new starts.", "clusters": "A value “on a cluster” is the slab's in HSE06-D3(BJ), plus the named method's less HSE06-D3(BJ)'s on H22Ge5Si7, which is cut from each structure around the reacting atoms, with H on its 16 cut bonds. A gas is its own cluster. Those runs are PySCF's, all-electron and scalar-relativistic (X2C), with density fitting and no counterpoise correction. The functionals are in x2c-TZVPPall with added diffuse functions, and the VV10 and rVV10 terms are evaluated on densities that were converged without them. Whatever the cluster leaves out, such as most of a molecule's binding by dispersion, stays the hybrid's. As a test of the cut, the change from r²SCAN+rVV10 to HSE06-D3(BJ) in the reaction energy differs by 0.07 eV between cluster and slab, or 3% of that value. In six steps of deposition, ωB97M-V's values on a cluster lay a mean 0.07 eV (6%) from its values on the whole slab in our DFT code, mostly binding more, and 0.19 eV (25%) for one adsorption.", "zero_point_terms": "They are harmonic, from the vibrations of 15 atoms at and around the reacting bonds, with all the others held. DFT's are from central differences of 0.03 Å, which soften the turning of an X–H, so that a free H₂'s or HF's reads up to about 200i cm⁻¹. "}, "known_errors": ["Against seven measured activation energies of eliminations from silanes, halodisilanes and germanes in the gas, r²SCAN+rVV10 with zero-point terms was off by 0.18 eV on average (8%), and missed our mark on the changes between like reactions (0.28 eV off, or about 100% of their mean size). On those molecules ωB97M-V (7%) and CCSD(T) (5%) met our marks. Taking SiF₂, SiCl₂, GeCl₂ or GeBr₂ out of a whole dimer on a perfect (100) terrace needed about twice the energy that their measured desorption temperatures imply (2.1 eV or 93% more, for an assumed prefactor of 10¹⁴ per second), which missed our mark, so a real face probably loses them by another route. These checks, and any counts of repeated searches, are from calculations in our DFT code, another code. The quickest 26 of 28 steps that were searched afresh in both codes had the same sort of outcome, though in one a search found only a part of the path. Their r²SCAN+rVV10 barriers and other energies differed by a mean 0.018 eV (under 2%), and by at most 0.05 eV but for two reaction energies (0.13 and 0.28 eV), whose searches probably found different products. The other 2 weren't compared.", "In a random 44 steps with a whole barrier, a harder search from another seed moved that by a mean 0.04 eV (3%), and lowered no highest saddle by over 0.05 eV, but in two it found only a barrier 0.3 or 0.5 eV (5 or 48%) higher. Of eight with a partial or stray path, it lowered one by 1.05 eV (75% of those barriers' mean). Of 11 with no barrier, it gave a saddle in one. ", "Energies are electronic ones, extrapolated to no smearing, with no zero-point, thermal or entropy terms and no spin–orbit coupling. They hold for this slab and coverage, and the slab's size wasn't varied for this case.", "A surface that earlier steps prepared may not be in its lowest form. ", "The earlier steps leave the group in a pit, where its neighbours' new atoms can press on it, and its leaving relieves that strain. "], "doubts": ["The alloy is one random arrangement, with each layer half Ge and every dimer Si–Ge, whereas Ge gathers at a real face."], "reacting_bonds": {"mechanism_searched": "The reacting Ge atom takes H from a nearby atom, and leaves. The two atoms that lose a bond are free to join.", "site_and_mechanism": "from a nearby atom", "bonds_to_form": ["Ge50–H84"], "bonds_to_break": ["Si42–H84", "Ge50–Si47"], "pairs_that_the_search_drew_together": ["Si42–Si47"]}, "outcome": "One saddle was found on the path.", "values": [{"quantity": "barrier", "definition": "The energy of the saddle less that of the surface before the step.", "eV": {"r²SCAN+rVV10": 2.12, "HSE06-D3(BJ)": 2.12, "rev-vdW-DF2": 2.01, "RPBE": 1.88, "ωB97M-V on a cluster": null}, "agreement": "The slab's 3 methods with dispersion span 0.11 eV, or 5% of r²SCAN+rVV10's value.", "zero_point_term_to_add_eV": {"r²SCAN+rVV10": -0.12}}, {"quantity": "reverse barrier", "definition": "The energy of the saddle less that of the path's end.", "eV": {"r²SCAN+rVV10": 0.44, "HSE06-D3(BJ)": 0.39, "rev-vdW-DF2": 0.66, "RPBE": 0.75, "ωB97M-V on a cluster": null}, "agreement": "The slab's 3 methods with dispersion span 0.27 eV, or 61% of r²SCAN+rVV10's value.", "zero_point_term_to_add_eV": {"r²SCAN+rVV10": -0.06}}, {"quantity": "reaction energy", "definition": "The energy of the products apart less that of the surface before the step. It's negative where the step releases energy. The surface after is the lowest of 2 relaxed forms.", "eV": {"r²SCAN+rVV10": 1.95, "HSE06-D3(BJ)": 2.13, "rev-vdW-DF2": 1.63, "RPBE": 0.96, "ωB97M-V on a cluster": 2.29}, "agreement": "The slab's 3 methods with dispersion agree on the sign, and span 0.50 eV, or 26% of r²SCAN+rVV10's value. RPBE, without dispersion, has the same sign as r²SCAN+rVV10.", "zero_point_term_to_add_eV": {"r²SCAN+rVV10": -0.08}}, {"quantity": "reaction energy before anything leaves", "definition": "The energy of the path's end less that of the surface before the step.", "eV": {"r²SCAN+rVV10": 1.68, "HSE06-D3(BJ)": 1.73, "rev-vdW-DF2": 1.35, "RPBE": 1.13, "ωB97M-V on a cluster": 1.94}, "agreement": "The slab's 3 methods with dispersion agree on the sign, and span 0.38 eV, or 23% of r²SCAN+rVV10's value. RPBE, without dispersion, has the same sign as r²SCAN+rVV10.", "zero_point_term_to_add_eV": {"r²SCAN+rVV10": -0.06}}, {"quantity": "desorption energy of what leaves", "definition": "The energy of the products apart less that of the path's end. It includes the surface's relaxation afterwards, and no barrier to it was searched for.", "eV": {"r²SCAN+rVV10": 0.26, "HSE06-D3(BJ)": 0.39, "rev-vdW-DF2": 0.28, "RPBE": -0.17, "ωB97M-V on a cluster": 0.36}, "agreement": "The slab's 3 methods with dispersion agree on the sign, and span 0.13 eV, or 50% of r²SCAN+rVV10's value. RPBE, without dispersion, has the opposite sign to r²SCAN+rVV10.", "zero_point_term_to_add_eV": {"r²SCAN+rVV10": -0.02}}], "rate_constants": {"about": "log₁₀ of rates in s⁻¹ over one saddle at one site, by harmonic transition-state theory. Each takes its method's energies, and r²SCAN+rVV10's quantum vibrations of the atoms that the zero-point terms cover, with those under 50 cm⁻¹ raised to that. The spread is that of the methods with dispersion. It isn't the whole error, since tunnelling, other paths, anharmonic motion and the other atoms' entropy are left out. None is given where a barrier is too low for the theory, or from a molecule that the method binds by under 3kT. They haven't been checked against measurements, and aren't rates of growth or etching.", "tables": [{"of": "From the surface before the step over the saddle.", "rates": [{"celsius": 25, "log10_per_second": {"r²SCAN+rVV10": -20.6, "HSE06-D3(BJ)": -20.6, "rev-vdW-DF2": -18.8, "RPBE": -16.6}, "spread_in_decades": 1.8}, {"celsius": 250, "log10_per_second": {"r²SCAN+rVV10": -5.8, "HSE06-D3(BJ)": -5.8, "rev-vdW-DF2": -4.8, "RPBE": -3.5}, "spread_in_decades": 1.0}, {"celsius": 600, "log10_per_second": {"r²SCAN+rVV10": 2.2, "HSE06-D3(BJ)": 2.2, "rev-vdW-DF2": 2.8, "RPBE": 3.5}, "spread_in_decades": 0.6}]}, {"of": "Backwards from the path's end over the saddle.", "rates": [{"celsius": 25, "log10_per_second": {"r²SCAN+rVV10": 5.4, "HSE06-D3(BJ)": 6.3, "rev-vdW-DF2": 1.6, "RPBE": null}, "spread_in_decades": 4.7}, {"celsius": 250, "log10_per_second": {"r²SCAN+rVV10": 8.1, "HSE06-D3(BJ)": 8.5, "rev-vdW-DF2": 5.9, "RPBE": null}, "spread_in_decades": 2.6}, {"celsius": 600, "log10_per_second": {"r²SCAN+rVV10": 9.5, "HSE06-D3(BJ)": 9.8, "rev-vdW-DF2": 8.2, "RPBE": null}, "spread_in_decades": 1.6}]}]}, "notes": ["A separate search over sites and conformers found no product of this equation alone that lies more than 0.05 eV below this path's.", "ωB97M-V on a cluster gave no energy for the saddle. A closed shell or a doublet on the cluster can't stand for the slab's spin."], "states": {"about": "All of these are r²SCAN+rVV10's, unless a key names another method. An atom's number is its place in the cell, and a bonded neighbour is any atom within about 1.3 times the sum of the covalent radii, which at a saddle can be a mere contact. Energies count from the surface before the step, with any arriving gas far away. An imaginary wavenumber is from DFT's curvature along a direction that the optimiser's model gave, so its size is roughly a lower limit. Stiff vibrations are the harmonic ones above 1300 cm⁻¹, of the atoms around the reacting bonds alone. An atom's moment is that within its Voronoi cell. A slab's gap and edges are those of the whole thin slab at its k-points, surface states and underside included, so they aren't the material's own. Those points omit Γ, so they can overstate even the slab's gap, and serve only to compare states. Where a molecule has no bound empty level, its LUMO is a state of its box. The dipole is the whole cell's, and is positive where its positive end is on top. Bader's charges are left out where their basins were doubtful, and on a slab with covalent bonds between like atoms, where their signs can mislead. Hirshfeld's are on another scale, and are usually several times smaller. ", "in_order": [{"state": "the surface before the step", "is": "a minimum", "energy_eV": 0.0, "lengths_Å": {"Ge50–H84": 2.46, "Si42–H84": 1.49, "Ge50–Si47": 2.39, "Si42–Si47": 4.13}, "stiff_vibrations_per_cm": [2075, 2102, 2129, 2154, 2160, 2194], "bonded_neighbours_Å": {"Si42": "H84 1.49, Si37 2.34, Si49 2.34, Si34 2.38", "Si47": "Si55 2.34, Ge50 2.39, Ge39 2.40, Ge38 2.42", "Ge50": "H81 1.53, H83 1.53, H74 1.54, Si47 2.39", "H84": "Si42 1.49"}, "hirshfeld_charges_e": {"Si42": 0.05, "Si47": 0.01, "Ge50": 0.17, "H84": -0.08}, "gap_eV": {"r²SCAN+rVV10": 1.79, "HSE06-D3(BJ)": 2.19}, "band_edges_from_the_vacuum_eV": {"r²SCAN+rVV10": {"highest_filled": -5.09, "lowest_empty": -3.3}, "HSE06-D3(BJ)": {"highest_filled": -5.31, "lowest_empty": -3.12}}, "dipole_e_Å": -0.01}, {"state": "the path's start", "is": "a minimum", "energy_eV": 0.0, "lengths_Å": {"Ge50–H84": 2.47, "Si42–H84": 1.49, "Ge50–Si47": 2.39, "Si42–Si47": 4.13}}, {"state": "the saddle", "is": "a saddle", "energy_eV": 2.12, "lengths_Å": {"Ge50–H84": 1.62, "Si42–H84": 2.02, "Ge50–Si47": 3.26, "Si42–Si47": 4.09}, "angles_deg": {"Si42–H84–Ge50": 161, "Si47–Ge50–H84": 63}, "imaginary_wavenumber_per_cm": 270, "stiff_vibrations_per_cm": [2088, 2115, 2148, 2154, 2155], "bonded_neighbours_Å": {"Si42": "Si49 2.34, Si37 2.34, Si34 2.36", "Si47": "Si55 2.33, Ge38 2.37, Ge39 2.39", "Ge50": "H81 1.52, H74 1.53, H83 1.54, H84 1.62", "H84": "Ge50 1.62"}, "hirshfeld_charges_e": {"Si42": 0.03, "Si47": 0.02, "Ge50": 0.21, "H84": -0.08}, "moments_muB": {"cell": 0.0, "Si47": -0.51, "Si42": 0.38}, "gap_eV": {"r²SCAN+rVV10": 0.76, "HSE06-D3(BJ)": 1.02}, "dipole_e_Å": 0.02}, {"state": "the path's end", "is": "a minimum", "energy_eV": 1.68, "lengths_Å": {"Ge50–H84": 1.52, "Si42–H84": 3.3, "Ge50–Si47": 3.9, "Si42–Si47": 3.29}, "stiff_vibrations_per_cm": [2131, 2143, 2148, 2150, 2156, 2160], "bonded_neighbours_Å": {"Si42": "Si37 2.35, Si34 2.39, Si49 2.44", "Si47": "Ge38 2.37, Ge39 2.41, Si55 2.44", "Ge50": "H81 1.52, H83 1.52, H84 1.52, H74 1.53", "H84": "Ge50 1.52"}, "hirshfeld_charges_e": {"Si42": 0.02, "Si47": 0.02, "Ge50": 0.23, "H84": -0.07}, "gap_eV": {"r²SCAN+rVV10": 0.72, "HSE06-D3(BJ)": 1.04}, "dipole_e_Å": -0.02}, {"state": "the surface after the step", "is": "a minimum", "lengths_Å": {"Si42–Si47": 3.29}, "stiff_vibrations_per_cm": [2150, 2154], "bonded_neighbours_Å": {"Si42": "Si37 2.36, Si34 2.39, Si49 2.44", "Si47": "Ge38 2.38, Ge39 2.41, Si55 2.44"}, "hirshfeld_charges_e": {"Si42": 0.01, "Si47": 0.01}, "gap_eV": {"r²SCAN+rVV10": 0.71, "HSE06-D3(BJ)": 1.03}, "band_edges_from_the_vacuum_eV": {"r²SCAN+rVV10": {"highest_filled": -5.16, "lowest_empty": -4.45}, "HSE06-D3(BJ)": {"highest_filled": -5.34, "lowest_empty": -4.31}}, "dipole_e_Å": -0.03}, {"state": "the leaving gas", "is": "a molecule of GeH₄", "lengths_Å": {"Ge50–H84": 1.52}, "stiff_vibrations_per_cm": [2155, 2171, 2172, 2172], "bonded_neighbours_Å": {"Ge50": "H81 1.52, H83 1.52, H84 1.52, H74 1.52", "H84": "Ge50 1.52"}, "hirshfeld_charges_e": {"Ge50": 0.25, "H84": -0.06}, "homo_lumo_gap_eV": {"r²SCAN+rVV10": 8.39, "HSE06-D3(BJ)": 8.63}}]}, "structures": {"about": "Positions in Å of the reacting groups and the atoms that hold them, with the vacuum along +z. The minima and saddles are r²SCAN+rVV10's. The slab is periodic in its plane, so two bonded atoms may be printed a cell apart.", "the path's start": "Si34 5.54 8.31 12.63; Si37 8.31 5.51 12.36; Ge38 10.94 8.28 12.52; Ge39 8.37 11.12 12.61; Si42 6.95 6.77 13.78; Si47 9.77 9.78 14.01; Si49 6.07 5.06 15.12; Ge50 8.44 9.48 15.97; Si55 11.66 10.68 15.06; H74 8.58 10.84 16.68; H81 8.93 8.39 16.92; H83 6.95 9.28 15.69; H84 7.97 7.47 14.60", "the saddle": "Si34 5.51 8.31 12.63; Si37 8.32 5.58 12.42; Ge38 11.01 8.29 12.43; Ge39 8.34 11.08 12.63; Si42 6.91 6.82 13.82; Si47 9.81 9.70 13.91; Si49 6.06 5.08 15.13; Ge50 7.95 9.00 16.49; Si55 11.60 10.62 15.09; H74 7.91 10.51 16.27; H81 9.22 8.61 17.24; H83 6.72 8.62 17.33; H84 7.74 8.10 15.16", "the path's end": "Si34 5.56 8.34 12.66; Si37 8.34 5.61 12.40; Ge38 10.98 8.27 12.39; Ge39 8.31 11.05 12.64; Si42 7.20 7.08 13.85; Si47 9.53 9.39 13.90; Si49 6.20 5.24 15.11; Ge50 7.72 9.48 17.35; Si55 11.40 10.46 15.05; H74 8.05 10.67 16.45; H81 8.97 8.63 17.53; H83 7.24 9.99 18.70; H84 6.62 8.65 16.69"}, "run_times": ["search for the lowest product with the learned potential PET-MAD and D3(BJ), 3 runs (82 to 84 atoms): 115 to 379 s each on 16 vCPUs (AMD EPYC, Intel Xeon).", "relaxations with the learned potential PET-MAD and D3(BJ) (84 atoms): 189 s on 8 vCPUs (AMD EPYC).", "search for the step's paths with the learned potential PET-MAD and D3(BJ) (84 atoms): 1,235 s on 16 vCPUs (AMD EPYC).", "starts for a second search with the learned potential PET-MAD and D3(BJ) (84 atoms): 204 s on 8 vCPUs (AMD EPYC).", "searches for saddles and their ends with a learned potential, and not DFT (84 atoms): 49 s on one shared H100.", "first guesses at the step's saddles with the learned potential PET-MAD and D3(BJ) (84 atoms): 286 s on 16 vCPUs (AMD EPYC).", "relaxations with a learned potential, and not DFT (79 atoms): 9 s on one shared H100.", "checks of the proposed structures with the learned potential PET-MAD and D3(BJ) (84 atoms): 44 s on 8 vCPUs (Intel Xeon).", "single points of a molecule or a capped cluster in HSE06-D3(BJ), ωB97M-V, r²SCAN+rVV10, in a triple-zeta basis, in PySCF, 3 runs (29 to 34 atoms): 359 to 517 s each on 16 vCPUs (AMD EPYC).", "single points of a molecule or a capped cluster in HSE06-D3(BJ), ωB97M-V, r²SCAN+rVV10, in a triple-zeta basis, in PySCF (5 atoms): 14 s on 8 vCPUs (AMD EPYC)."]}